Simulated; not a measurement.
{"formula": "MgSiAsP", "space_group": "Cc", "property": "point defect", "of": {"defect": "P vacancy"}, "method": {"name": "r²SCAN supercell at one k-point, searched from several starting structures in PBEsol, corrected for its size, and set against HSE06's band edges", "program": "VASP 6.6.1, with our DFT code for the band edges and the permittivity, and pydefect 0.10.1 for the correction", "known_error": "Seven anion vacancies' levels were 0.6 eV from measured ones on average; formation energies were 0.5 eV off for Schottky and Frenkel pairs, nearly all in halides, and a like calculation of neutral oxygen vacancies was 0.8 eV off."}, "notes": ["Charges from +3 to −3 were calculated, in a supercell of 48 atoms whose images lie 10.5 Å apart. There, at one mean-value k-point, away from Γ, VASP relaxed 20 defect structures with PBEsol, and then, with r²SCAN, the best at each charge that the defect held. A relaxation stops, often at its first step in the second functional, once it is predicted to gain under 4 meV more in the first or 8 meV in the second, and that gain is counted. One that runs out of steps may have up to 50 meV left. The size correction (after Kumagai and Oba) uses a static permittivity of 10.4 to 10.7 by axis.", "The remaining notes are on the crystal's structure and ground state.", "The gap in r²SCAN is typically 20 to 30% too narrow, by our tests."], "caution": "Some of these results are doubtful; see the notes after them.", "values": {"host_band_gap_eV": 1.86, "stable_charges": [3, 1, 0, -1], "further_charges_may_be_stable": true, "transition_levels": [{"charges": "+3/+1", "above_valence_band_eV": 0.16, "below_conduction_band_eV": 1.7}, {"charges": "+1/0", "above_valence_band_eV": 0.94, "below_conduction_band_eV": 0.92}, {"charges": "0/-1", "above_valence_band_eV": 1.26, "below_conduction_band_eV": 0.6}], "formation_energy_with_fermi_level_at_valence_band_top_eV": {"+3": 1.51, "+2": 1.7, "+1": 1.83, "0": 2.77, "-1": 4.04, "-2": 6.42}, "formation_energy_with_fermi_level_in_mid_gap_eV": 2.77, "growth_for_these_energies": {"favours_the_defect": "most", "chemical_potentials_from_elements_at_0_K_eV": {"P": -0.48}, "in_equilibrium_with": ["elemental Si", "solid MgSiAs₂ from the Materials Project", "solid Mg₃As₂ from the Materials Project"]}, "opposite_growth": {"chemical_potentials_from_elements_at_0_K_eV": {"P": -0.26}, "in_equilibrium_with": ["solid MgSiP₂ from the Materials Project", "solid MgAs₄ from the Materials Project", "solid SiAs₂ from the Materials Project"], "adds_to_formation_energy_eV": 0.23}, "unpaired_electrons": {"+3": 0, "+1": 0, "0": 1, "-1": 0}, "capture_of_a_carrier": {"charge_before": 0, "captures": "hole", "zero_phonon_line_eV": 0.94, "relaxation_energy_eV": 0.25, "mean_phonon_energy_meV": 26, "huang_rhys_factor": 9.6, "classical_barrier_to_nonradiative_capture_eV": 0.47, "emission_peak_if_radiative_eV": 0.69, "emission_width_at_300_K_eV": 0.28}}, "structure": {"cell": {"a": 8.232, "b": 8.232, "c": 6.594, "beta": 127.78}, "sites": [["Mg", "4a", 0, 0.1317, 0], ["Si", "4a", 0.0118, 0.3802, 0.4996], ["As", "4a", 0.1519, 0.1429, 0.7494], ["P", "4a", 0.1127, 0.3969, 0.2502]], "relaxed_in": "r²SCAN", "starting_structure": "a calculated one from the Open Quantum Materials Database"}, "ground_state": {"method": "r²SCAN", "program": "our DFT code", "energy_above_hull_meV_per_atom": 2, "magnetic_order": "none"}, "notes_on_the_results": {"notes": ["Aligned by the mean electrostatic potential, HSE06's valence-band top lies 0.26 eV below r²SCAN's, and its conduction-band bottom 0.07 eV above r²SCAN's, whose gap is 1.53 eV with the supercell's settings. Unless it is said below, a deep level stays put while those edges move, so its depth changes by that edge's shift.", "The level (+3/+1) takes more than one electron at once, but there the charge +2 lies 0.03 eV higher, so near that a negative U isn't shown.", "At a charge of +3, its 2 nearest Si (at first 2.26 Å away) move about 0.6 Å outwards, and its 2 nearest Mg (at first 2.55 Å away) move about 0.35 Å outwards. At a charge of +1, its 2 nearest Si (at first 2.26 Å away) move about 0.05 Å inwards, and its 2 nearest Mg (at first 2.55 Å away) move about 0.1 Å inwards. At a charge of 0, with one unpaired electron and 57% of the atoms' spin on two Si and one As, its 2 nearest Si (at first 2.26 Å away) move about 0.1 Å inwards, and its 2 nearest Mg (at first 2.55 Å away) move about 0.3 Å inwards. At a charge of −1, its 2 nearest Si (at first 2.26 Å away) move about 0.15 Å inwards, and its 2 nearest Mg (at first 2.55 Å away) move about 0.45 Å inwards.", "These energies put the crystal 2 meV per atom above its competing phases of other formulas, which is within the functional's error, so it is taken as level with them, which narrows the chemical potentials' range or fixes them.", "At a charge of 0 the defect can capture a hole from the valence-band top, which frees 0.94 eV. The atoms then move, by 3.5 amu^½ Å in mass-weighted distance, and give 0.25 eV to phonons, so the emission peaks at 0.69 eV. Of that relaxation, 0.04 eV is the correction for the cell's size, mostly for the ions' polarisation beyond it. The motion and its forces are only those within the cell. By the forces that set off that motion, the phonons' mean energy is 26 meV, and so the Huang–Rhys factor is 9.6. That makes the band 0.19 eV wide at half its height in the cold, and 0.28 eV at 300 K. The two states' parabolas cross 0.47 eV up, which is the classical barrier to capture without light. Any error in HSE06's gap passes into these energies. Stiff modes rule the phonons' mean energy, so the Huang–Rhys factor is a lower bound. In our tests in GaN, this method's emission peaks were 0.15 to 0.9 eV too low.", "That near the valence-band top, and at so high a charge, (+3/+1) may not lie in the gap at all, given the error of the correction for the cell's size.", "With the Fermi level at the valence-band top, the formation energy is 9.09 eV at a charge of −3. By these runs that charge is never stable, and in a larger cell the defect may not keep it.", "The level (+3/+1) lies inside r²SCAN's own valence band, and would leave the gap if it moved with that edge to HSE06's."]}, "run_times": {"this_property": ["Our DFT code, r²SCAN single point (8 atoms, 60 k-points): 7 s on 4 vCPUs (AMD EPYC).", "Our DFT code, HSE06 single point with band energies (8 atoms, 60 k-points, bands at 4 k-points): 65 s on 16 vCPUs (AMD EPYC).", "Our DFT code, r²SCAN single point with band energies (8 atoms, 5×5×5 k-mesh, bands at 4 k-points): 13 s on 4 vCPUs (AMD EPYC).", "Our DFT code, r²SCAN DFPT Γ-point phonons, permittivity and Born charges with their ground state (8 atoms, 80 k-points, further k-points of its own for the field's response): 46 s on 16 vCPUs (AMD EPYC).", "pydefect, finite-size charge corrections, 25 runs: 2 to 4 s each on 4 vCPUs (AMD EPYC), summing to 72 s.", "Its runs, timed or not, include those on the perfect crystal, and any on an element, but not those behind its hull of competing phases."]}}